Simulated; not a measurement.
{"formula": "Ni2InSn", "space_group": "Pmmn", "property": "orbital make-up of the electronic states", "method": {"name": "r²SCAN, with Löwdin's projections of the states", "program": "our DFT code", "known_error": "In our tests on 61 crystals, our DFT code and VASP agreed within 0.05 eV on a centre and 1 point on a share nine times in ten, but another choice of orbitals often changes a share by 10 to 60% of itself, and typically moves a centre by 0.1 eV, or by 0.3 for an early metal's d and 0.7 for a metal's p."}, "notes": ["Our DFT code projects the states on free atoms' orbitals, made orthogonal by Löwdin's method, and our own script averages over energy, so counts and shares are approximate.", "A shell's centre is the mean energy of the middle 80% of its filled states, over all its element's atoms, and its marks are the means around their 10% and 90% points. Its count includes its share of the bonds, so a formally empty shell has one too.", "Energies are from the Fermi level, and states are counted down to −12 eV, or −17 for In 5s, In 5p, Sn 5s and Sn 5p. A shell may have gaps between its marks, so its centre is a mean and needn't be a level. Weight in a distant band can pull a mark far out, and the centre too.", "Densities of states are of both spins, and are converged to about 5%, except beside narrow peaks and in dips. Those at the Fermi level are averaged over about 0.1 eV, so beside a steep edge they take in its tail.", "The rest of the states lies in shells that aren't named, such as most elements' outer s, or in no orbital, as between the atoms. Most metals' empty p shells aren't projected on, so their neighbours' counts and shares take in part of that weight.", "These states are calculated without spin–orbit coupling, which would split In 5p and Sn 5p."], "values": {"filled_shells": {"Ni 3d": {"electrons_per_atom": 8.9, "centre_eV": -1.81, "lower_mark_eV": -3.1, "upper_mark_eV": -0.9}, "In 5s": {"electrons_per_atom": 1.3, "centre_eV": -5.38, "lower_mark_eV": -8.1, "upper_mark_eV": -1.9}, "In 5p": {"electrons_per_atom": 2.1, "centre_eV": -3.22, "lower_mark_eV": -7.8, "upper_mark_eV": -0.6}, "Sn 5s": {"electrons_per_atom": 1.5, "centre_eV": -7.4, "lower_mark_eV": -9.9, "upper_mark_eV": -2.8}, "Sn 5p": {"electrons_per_atom": 2.7, "centre_eV": -3.32, "lower_mark_eV": -7.0, "upper_mark_eV": -0.7}}, "states_at_the_fermi_level_per_eV_per_atom": 0.48, "mean_states_per_eV_per_atom_in_ranges_from_the_fermi_level": {"−1.5 to 0 eV": 1.26, "−0.3 to 0 eV": 0.47, "0 to 0.3 eV": 0.47, "0 to 1.5 eV": 0.41}, "shares_at_the_fermi_level_percent": {"Ni 3d": 45, "Sn 5p": 22, "In 5p": 19, "In 5s": 4, "Sn 5s": 3, "the rest": 6}, "states_at_the_fermi_level_per_eV_per_atom_of_its_element": {"Ni 3d": 0.43, "In 5s": 0.071, "In 5p": 0.36, "Sn 5s": 0.065, "Sn 5p": 0.42}}, "structure": {"origin_choice": 2, "cell": {"a": 3.985, "b": 5.045, "c": 6.825}, "sites": [["Ni", "4e", 0.25, 0.5015, 0.2412], ["In", "2a", 0.25, 0.25, 0.5813], ["Sn", "2b", 0.25, 0.75, 0.91]], "relaxed_in": "r²SCAN", "starting_structure": "a calculated one from the Alexandria database"}, "ground_state": {"method": "r²SCAN", "program": "our DFT code", "energy_above_hull_meV_per_atom": 107, "magnetic_order": "none"}, "notes_on_the_results": {"notes": ["Within 1.5 eV of the Fermi level the density of states, per eV and atom and averaged over about 0.1 eV, is highest (3.84) at the lower end of that range. Within 1.5 eV of the Fermi level it is lowest (0.26) at the upper end of that range.", "The remaining notes are on the crystal's structure and ground state.", "The crystal's relaxation began in space group P2_1/m with 8 atoms in the primitive cell, and ended within 0.03 Å of the higher symmetry of space group Pmmn.", "The crystal lies 107 meV per atom above another structure of this formula, one from our own calculations in space group Pmm2."]}, "run_times": {"this_property": ["Our DFT code, r²SCAN single point with density of states (8 atoms, 315 k-points, 2,210-point k-mesh for the density of states): 42 s on 16 vCPUs (Intel Xeon)."]}}